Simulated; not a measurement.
{"formula": "NbGa3", "space_group": "I4/mmm", "property": "surface energy and work function", "of": {"face": "(1 0 1)", "termination": "half a plane of Ga, with Ga at 0.87 Å and Nb at 1.74 Å beneath it as cut"}, "method": {"name": "r²SCAN on a slab", "program": "dft", "known_error": "In our r²SCAN tests, work functions were 0.2 eV too low on average and up to 0.7 (37 faces of 16 crystals), and five elements' mean surface energies within 21% of measurement; compounds' are untested."}, "notes": ["The surface stress is rough: in our test on one face of a metal, it went from 0.8 to 1.9 N/m with the mesh and the thickness.", "The cut leaves half of one plane on each side, and a face that ends in a whole plane can have very different values.", "The cut breaks 33.3 Ga–Ga (2.68 to 2.89 Å) and 22.2 Nb–Ga (2.68 to 2.89 Å) bonds per nm², for the two new faces together.", "The slab is bare and stoichiometric. A learned potential (PET-OMat) chose its cut and starting positions, from which r²SCAN relaxed it. A reconstruction may have been missed, and no other thickness was tried."], "values": {"surface_energy_J_per_m2": 1.46, "work_function_eV": 4.44, "tensile_surface_stress_averaged_over_directions_N_per_m": 1.8, "outer_atoms_move_out_from_slab_middle_A": {"Ga": -0.18}}, "structure": {"cell": {"a": 3.791, "c": 8.721}, "sites": [["Nb", "2a", 0, 0, 0], ["Ga", "2b", 0, 0, 0.5], ["Ga", "4d", 0, 0.5, 0.25]], "relaxed_in": "r²SCAN", "starting_structure": "a measured one from the Crystallography Open Database", "slab": {"atoms": 32, "thickness_A": 13.9, "surface_cell": {"a": 5.12, "b": 7.41, "gamma": 108.2}}}, "ground_state": {"method": "r²SCAN", "program": "dft", "energy_above_hull_meV_per_atom": 0, "magnetic_order": "none"}, "notes_on_the_results": {"notes": ["Another cut of this face gives 1.72 J/m², as the mean of its two sides."]}, "run_times": {"this_property": ["The learned potential PET-OMat, first guess at the structure, which DFT may not use (4 atoms): 10 s on 4 vCPUs (AMD EPYC).", "The learned potential PET-OMat, screening and relaxations of candidate slabs, 3 runs (at most 112 atoms): from 22 s (1 face) to 2.8 min (13 faces) on 16 vCPUs, summing to 3.6 min.", "r²SCAN relaxation in a fixed cell, 4 runs (cell with vacuum): from 17 s (16 atoms, 100 k-points, 5 steps) to 48 s (32 atoms, 40 k-points, 5 steps) on 16 vCPUs (AMD EPYC), summing to 2.2 min.", "r²SCAN single point, 4 runs: from 22 s (8 atoms, 1,672 k-points) to 51 s (32 atoms, 88 k-points, cell with vacuum) on 16 vCPUs (AMD EPYC), summing to 2.3 min.", "r²SCAN single point, 4 runs: from 10 s (4 atoms, 15×15×15 k-mesh) to 51 s (4 atoms, 3,509 k-points) on 4 vCPUs (AMD EPYC), summing to 2.3 min.", "Together these used 2.3 vCPU-hours.", "These runs were for 4 cuts of its faces together."]}}